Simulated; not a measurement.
{"formula": "Sc2PdIn8", "space_group": "P4/mmm", "property": "Bader charges", "method": {"name": "r²SCAN, with Bader's analysis of the density", "program": "our DFT code", "known_error": "In our tests on over 100 crystals, our DFT code's and VASP's mean charges of an element differed by 0.01 e in the median, and by about 0.3 e at most, in perchlorates, where our DFT code's match a calculation with all the electrons."}, "notes": ["Sites are numbered by element in the order of the structure's list, and are given only where an element's atoms differ by 0.05 e or more.", "A Bader charge is not an oxidation state: in a salt it's usually smaller, and in an alloy it also counts how the atoms share the space.", "Our own script averages the atoms' charges, and gives any maximum of the density on a bond between two like atoms of a non-metal or metalloid to those atoms.", "Electrons between the atoms, as in an electride, count as an atom's unless the density has a maximum there."], "values": {"mean_charges_e": {"Sc": 1.38, "Pd": -0.87, "In": -0.24}, "charges_of_unlike_sites_e": {"In1": -0.48, "In2": -0.43, "In3": -0.02}, "mean_basin_volumes_Å3": {"Sc": 13.3, "Pd": 20.9, "In": 24.8}}, "structure": {"cell": {"a": 4.566, "c": 11.81}, "sites": [["Sc", "2g", 0, 0, 0.314], ["Pd", "1a", 0, 0, 0], ["In", "2e", 0, 0.5, 0.5], ["In", "2h", 0.5, 0.5, 0.3105], ["In", "4i", 0, 0.5, 0.1307]], "relaxed_in": "r²SCAN", "starting_structure": "a calculated one from the Alexandria database"}, "ground_state": {"method": "r²SCAN", "program": "our DFT code", "energy_above_hull_meV_per_atom": 8, "magnetic_order": "none"}, "run_times": {"this_property": ["Our DFT code, r²SCAN single point with Bader charges (11 atoms, 384 k-points): 29 s on 4 vCPUs (AMD EPYC)."]}}